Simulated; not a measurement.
{"formula": "NdTe2", "space_group": "P4/nmm", "property": "relaxed structure and ground state", "method": {"name": "optB86b-vdW", "program": "VASP 6.6.1", "in_general": "The crystal is relaxed with density functional theory in VASP, a plane-wave PAW code, using optB86b-vdW, a nonlocal van der Waals functional, with spin. DFT starts from a learned potential's guess (PET-MAD or PET-OMat) where that lies near the starting structure, and from the starting structure too where the guess goes far. A few collinear magnetic orders are tried wherever a moment survives, and the relaxation keeps the starting symmetry unless such an order lowers it. All this is at 0 K, for perfectly ordered crystals, without zero-point energy, spin–orbit coupling or a Hubbard U. VASP gives the energies, forces and stresses, and our own optimiser moves the atoms and the cell, with the stress corrected for the finite cutoff.", "caveats": ["Holding 4f in the core can leave false steps in formation energy against La and Lu, which keep it in the valence. We haven't measured them in optB86b-vdW. A frozen 4f shell overstates the lanthanides' contraction. In our r²SCAN tests against measured cells, insulators' volumes were typically 2% too large with Pr or Nd and 1 to 2% too small with Dy to Tm, against 0.5% too large with Y, La or Lu.", "Our PAW files hold the 4f electrons of Nd in the core, as those of a trivalent ion, so its 4f moments and levels are left out unless a method treats that shell by name."]}, "notes": ["Nd is calculated as trivalent, with its 4f electrons held in the core, so their moment and levels are left out.", "Holding 4f in the core can leave false steps in formation energy against La and Lu, which keep it in the valence. We haven't measured them in optB86b-vdW. A frozen 4f shell overstates the lanthanides' contraction. In our r²SCAN tests against measured cells, insulators' volumes were typically 2% too large with Pr or Nd and 1 to 2% too small with Dy to Tm, against 0.5% too large with Y, La or Lu."], "structure": {"origin_choice": 2, "cell": {"a": 4.475, "c": 9.12}, "sites": [["Nd", "2c", 0.25, 0.25, 0.2723], ["Te", "2a", 0.75, 0.25, 0], ["Te", "2c", 0.25, 0.25, 0.6301]], "relaxed_in": "optB86b-vdW", "starting_structure": "a calculated one from the Materials Project", "before_relaxation": {"space_group": "P4/nmm", "origin_choice": 2, "cell": {"a": 4.514, "c": 9.171}, "sites": [["Nd", "2c", 0.25, 0.25, 0.2721], ["Te", "2a", 0.75, 0.25, 0], ["Te", "2c", 0.25, 0.25, 0.6297]]}}, "values": {"volume_Å3_per_atom": 30.44, "density_g_per_cm3": 7.26, "formation_energy_eV_per_atom": -1.308, "band_gap_eV": 0.0, "magnetic_order_without_4f_moments": "none"}, "notes_on_the_results": {"notes": ["Relaxed NdTe₂: space group P4/nmm, 6 atoms in the primitive cell, 30.44 Å³ per atom, 7.26 g/cm³", "Neighbours: Nd has 9 Te (1 at 3.26, 4 at 3.29 and 4 at 3.34 Å). Te1 has 4 Te at 3.16 Å and 4 Nd at 3.34 Å. Te2 has 5 Nd (1 at 3.26 and 4 at 3.29 Å).", "Formation energy: −1.308 eV per atom, from double hcp Nd (space group P6_3/mmc) and trigonal Te (space group P3_121).", "Magnetism: no moments. No lower state came from starting with parallel spins. Nd's 4f moment is left out, since its 4f electrons are held in the core.", "Band gap (optB86b-vdW): none, so it is a metal. The density of states at the Fermi level, averaged over about 0.1 eV, is 0.20 per eV per atom."]}, "run_times": {"this_calculation": ["The learned potential PET-OMat, first guess at the structure, which DFT may not use (6 atoms): 10 s on 4 vCPUs (AMD EPYC).", "VASP, optB86b-vdW single point, 4 runs (6 atoms): from 19 s (128 k-points, light settings) to 45 s (294 k-points) on 16 vCPUs, summing to 2.2 min.", "The learned potential PET-OMat, finite-difference Hessian to precondition DFT's relaxation, 2 runs (6 atoms): 8 s each on 4 vCPUs (Intel Xeon).", "VASP, optB86b-vdW relaxation, 2 runs (6 atoms): 92 s (100 k-points, 4 steps) and 1.7 min (294 k-points, 3 steps) on 16 vCPUs (AMD EPYC).", "VASP, optB86b-vdW single point with band energies (6 atoms, 294 k-points, bands at 72 k-points): 64 s on 16 vCPUs (AMD EPYC).", "Together these used 1.8 vCPU-hours."]}}